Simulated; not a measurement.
{"formula": "KZn(HPO4)(H2PO4)·H2O", "space_group": "P-1", "property": "surface energy and band edges", "of": {"face": "(0 0 1)", "termination": "H, with H2O2 at 0.20 Å beneath it as cut"}, "method": {"name": "r²SCAN on a slab, with HSE06 for the band edges that are marked so", "program": "dft", "known_error": "In our tests on ten faces, ionisation energies were on average 0.4 eV off in HSE06 and 0.8 in r²SCAN, and up to 1.1 and 1.7 too low (MgO), and seven faces' affinities 0.3 and 0.4 eV off on average, and up to 0.9 and 1.2; the surface energy is untested."}, "notes": ["The band edges are the crystal's own, and leave out the face's states in the gap.", "The cut breaks 3.5 K–O (2.85 Å) bonds per nm², besides 7.1 H···O (1.56 to 1.60 Å) hydrogen bonds, for the two new faces together.", "The slab is bare and stoichiometric. A learned potential (PET-OMat) chose its cut and starting positions, from which r²SCAN relaxed it, with its middle held. A reconstruction may have been missed.", "The remaining notes are on the crystal's structure and ground state.", "The gap in r²SCAN is typically 20 to 30% too narrow, by our tests."], "caution": "Some of these results are doubtful; see the notes after them.", "values": {"surface_energy_J_per_m2": 0.25, "ionisation_energy_eV": 7.25, "electron_affinity_eV": 2.0, "ionisation_energy_hse06_eV": 8.16, "electron_affinity_hse06_eV": 1.64, "gap_at_face_eV": 5.13, "filled_surface_states_above_valence_top_eV": 0.12, "tensile_surface_stress_averaged_over_directions_N_per_m": 0.7, "outer_atoms_move_out_from_slab_middle_A": {"H": -1.07}}, "structure": {"cell": {"a": 7.576, "b": 7.809, "c": 7.928, "alpha": 64.64, "beta": 84.81, "gamma": 72.64}, "sites": [["K", "2i", 0.1374, 0.2776, 0.2202], ["Zn", "2i", 0.2595, 0.7321, 0.03], ["H", "2i", 0.1429, 0.7861, 0.4314], ["H", "2i", 0.2034, 0.4209, 0.5703], ["H", "2i", 0.4436, 0.8323, 0.2748], ["H", "2i", 0.4729, 0.7977, 0.542], ["H", "2i", 0.4576, 0.0203, 0.7318], ["P", "2i", 0.0804, 0.1792, 0.7405], ["P", "2i", 0.3799, 0.5488, 0.7452], ["O", "2i", 0.0298, 0.6993, 0.1578], ["O", "2i", 0.0479, 0.9007, 0.3351], ["O", "2i", 0.1615, 0.3122, 0.5608], ["O", "2i", 0.2359, 0.0036, 0.86], ["O", "2i", 0.2594, 0.5655, 0.9068], ["O", "2i", 0.2623, 0.585, 0.5807], ["O", "2i", 0.436, 0.932, 0.3218], ["O", "2i", 0.4747, 0.6546, 0.1865], ["O", "2i", 0.4843, 0.7133, 0.6812]], "relaxed_in": "r²SCAN", "starting_structure": "a measured one from the Crystallography Open Database", "slab": {"atoms": 108, "thickness_A": 21.5, "surface_cell": {"a": 7.58, "b": 7.81, "gamma": 72.6}}}, "ground_state": {"method": "r²SCAN", "program": "dft", "energy_above_hull_meV_per_atom": 0, "magnetic_order": "none"}, "notes_on_the_results": {"notes": ["Relaxing moves H atoms by up to 2.0 Å, so the values are of a face that has rearranged, and may no longer end as it was cut.", "The remaining notes are on the crystal's structure and ground state.", "Learned potentials relaxed some other structures of this formula and put them higher, and DFT didn't calculate them, so one may still be lower."]}, "run_times": {"this_property": ["The learned potential PET-OMat, first guess at the structure, which DFT may not use (36 atoms): 13 s on 4 vCPUs (AMD EPYC).", "The learned potential PET-OMat, screening and relaxations of candidate slabs, 4 runs: from 3.7 min (at most 128 atoms, 1 face) to 32 min (at most 128 atoms, 13 faces) on 16 vCPUs (AMD EPYC), summing to 52 min.", "r²SCAN relaxation in a fixed cell, 6 runs (cell with vacuum): from 39 s (72 atoms, 9 k-points, 10 steps) to 69 s (108 atoms, 9 k-points, 14 steps) on 16 vCPUs (AMD EPYC), summing to 5.5 min.", "r²SCAN single point, 12 runs: from 7 s (36 atoms, 36 k-points) to 32 s (108 atoms, 9 k-points, cell with vacuum) on 16 vCPUs (AMD EPYC), summing to 3.2 min.", "r²SCAN single point with band energies, 4 runs: from 5 s (36 atoms, 3×3×3 k-mesh, bands at 1 k-point) to 63 s (108 atoms, 9 k-points, bands at 20 k-points, cell with vacuum) on 16 vCPUs (AMD EPYC), summing to 3.0 min.", "r²SCAN single point with band energies (36 atoms, 18 k-points, bands at 1 k-point): 19 s on 4 vCPUs (AMD EPYC).", "HSE06 single point, 4 runs: from 20 s (36 atoms, 18 k-points) to 66 s (72 atoms, 4 k-points, cell with vacuum) on 16 vCPUs, summing to 3.4 min.", "Together these used 18 vCPU-hours.", "These runs were for 3 cuts of its faces together."]}}